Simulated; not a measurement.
{"formula": "Ba4ZrN4", "space_group": "P-1", "property": "refractive index and optical absorption", "method": {"name": "r²SCAN by independent particles, moved to HSE06's gap, without excitons, local fields, phonons or spin–orbit coupling", "program": "dft", "known_error": "In our tests on 54 crystals with direct gaps over 1.2 eV, it missed the refractive index measured below the gap by 3% on average, while Abbe numbers were about a quarter too high, and absorption near the edge was often only half the measured."}, "notes": ["The onsets share the error of HSE06's gap. In our tests on 150 semiconductors to which it gave 1 to 4 eV, HSE06 missed the measured gap by 0.3 eV on average, and was up to about 1 eV too narrow in ionic ones.", "Coordinates of k are in the reciprocal axes of the conventional cell.", "The remaining notes are on the crystal's structure and ground state.", "The gap in r²SCAN is typically 20 to 30% too narrow, by our tests."], "caution": "Some of these results are doubtful; see the notes after them.", "structure": {"cell": {"a": 6.857, "b": 6.87, "c": 9.99, "alpha": 71.71, "beta": 78.7, "gamma": 65.79}, "sites": [["Ba", "2i", 0.2152, 0.4766, 0.118], ["Ba", "2i", 0.2367, 0.9204, 0.3378], ["Ba", "2i", 0.2453, 0.2618, 0.5351], ["Ba", "2i", 0.2824, 0.008, 0.9368], ["Zr", "2i", 0.2801, 0.6578, 0.7419], ["N", "2i", 0.0366, 0.8265, 0.8725], ["N", "2i", 0.1114, 0.6786, 0.5785], ["N", "2i", 0.4486, 0.3462, 0.8746], ["N", "2i", 0.487, 0.832, 0.6858]], "relaxed_in": "r²SCAN", "starting_structure": "a calculated one from the Materials Project"}, "values": {"refractive_index_at_long_wavelengths": 2.54, "electronic_permittivity": 6.46, "refractive_index_at_589_nm": 2.87, "refractive_index_at_589_nm_by_polarisation": {"at 15° from b": 2.73, "at 37° from c": 2.83, "at 43° from a": 3.05}, "birefringence_at_long_wavelengths": 0.14, "birefringence_at_589_nm": 0.319, "abbe_number": null, "onset_of_direct_absorption_at_1_per_μm_eV": 2.07, "onset_above_band_gap_eV": 0.23, "onset_of_direct_absorption_at_10_per_μm_eV": 2.79, "direct_absorption_at_589_nm_per_μm": 1.1, "efficiency_of_an_ideal_solar_cell_0.5_μm_thick_by_direct_absorption_percent": 21.0}, "ground_state": {"method": "r²SCAN", "program": "dft", "energy_above_hull_meV_per_atom": 20, "magnetic_order": "none"}, "notes_on_the_results": {"notes": ["Every transition is moved up by 0.55 eV, which makes the least direct gap 1.85 eV, as in HSE06. That is also its band gap, to within 0.02 eV.", "The transition across r²SCAN's least direct gap, at the zone-boundary point k = (0.5, 0.5, 0), is weak: its Kane energy 2|p|²/m is 0.29 eV, as a mean over polarisations. The first transition at that point whose mean Kane energy is 1 eV or more lies 1.96 eV higher.", "Some polarisation reaches 1 per μm at 1.87 eV, and at 2.33 eV all of them do, a spread of 0.46 eV. The first polarisation lies at 45° from c and the last at 45° from b, 75° apart.", "Up to 9 eV, the mean ε₂, smoothed, has a peak of 7.3 at 4.3 eV.", "Light of 589 nm lies above the direct gap, so the index there is the real part of a complex one, which we haven't tested and which can change fast with the wavelength. The mean index rises by 0.2331 from 656 to 486 nm, for an Abbe number of 8.1, which doesn't count, since the crystal absorbs at or near those wavelengths.", "Sunlight (AM1.5G) offers 18.6 mA/cm² above the band gap of 1.84 eV, of which a film 500 nm thick on a mirror, with no reflection at its front, absorbs 14.9. With only the radiative loss of a perfect absorber with that gap, a film's efficiency would be 21.0%."]}, "run_times": {"this_property": ["HSE06 single point with band energies (18 atoms, 48 k-points, bands at 5 k-points): 32 s on 32 vCPUs (AMD EPYC).", "r²SCAN single point with independent-particle optics, 2 runs (18 atoms, 48 k-points): 17 s (1 k-point for the optics, 77 empty bands) and 5.8 min (126 empty bands) on 16 vCPUs (AMD EPYC).", "Together these used 1.9 vCPU-hours."]}}